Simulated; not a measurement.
{"formula": "FeSe2", "space_group": "Pa-3", "property": "point defect", "of": {"defect": "interstitial H"}, "method": {"name": "r²SCAN supercell at one k-point, searched from several starting structures in PBEsol, corrected for its size, and set against HSE06's band edges", "program": "VASP 6.6.1, with our DFT code for the band edges and the permittivity, and pydefect 0.10.1 for the correction", "known_error": "Hydrogen's levels were 0.07 eV from measured ones on average in eight semiconductors; formation energies were 0.5 eV off for Schottky and Frenkel pairs, nearly all in halides, and a like calculation of neutral oxygen vacancies was 0.8 eV off."}, "notes": ["This method can miss carriers that trap themselves on low-spin Co in its oxides, so it may miss one on Fe here, and a shallow level may in truth be deep.", "H₂ is taken as no richer than at 1000 K and 1 bar, and all else is at 0 K.", "Only the nearest neighbours are listed, so longer bonds may be left out. HSE06 may make the gap of a non-magnetic compound of Fe far too wide, as it does pyrite's by over 1 eV, so levels may lie nearer one edge or both than is given. The edges' error also passes into the formation energies of charged states, and of those with a shallow or localised carrier.", "The remaining notes are on the crystal's structure and ground state.", "A real form can lie above another if it is made at high pressure or temperature. DFT can also misrank two forms, as r²SCAN puts rutile above anatase, and hcp Co above bcc."], "caution": "Some of these results are doubtful; see the notes after them.", "structure": {"cell": {"a": 5.771}, "sites": [["Fe", "4a", 0, 0, 0], ["Se", "8c", 0.3775, 0.3775, 0.3775]], "relaxed_in": "r²SCAN", "starting_structure": "a calculated one from the Materials Project"}, "values": {"host_band_gap_eV": 1.58, "stable_charges": [1, 0], "transition_levels": [{"charges": "+1/0", "above_valence_band_eV": 1.57, "below_conduction_band_eV": 0.01, "kind": "shallow donor"}], "formation_energy_with_fermi_level_at_valence_band_top_eV": {"+1": 0.32, "0": 1.89}, "formation_energy_with_fermi_level_in_mid_gap_eV": 1.11, "growth_for_these_energies": {"favours_the_defect": "most", "chemical_potentials_from_elements_at_0_K_eV": {"H": -0.71}, "in_equilibrium_with": ["H₂ gas at 1000 K and 1 bar"]}}, "ground_state": {"method": "r²SCAN", "program": "our DFT code", "energy_above_hull_meV_per_atom": 52, "magnetic_order": "none"}, "notes_on_the_results": {"notes": ["Charges from +1 to −1 were calculated, in a supercell of 48 atoms whose images lie 10.0 Å apart. There, at one mean-value k-point, away from Γ, VASP relaxed nine defect structures with PBEsol, and then, with r²SCAN, the best at each charge that the defect held. A relaxation stops, often at its first step in the second functional, once it is predicted to gain under 4 meV more in the first or 8 meV in the second, and that gain is counted. One that runs out of steps may have up to 50 meV left. The size correction (after Kumagai and Oba) uses a static permittivity of 21, from our DFT code's perturbation theory with r²SCAN. That functional gives this crystal a direct gap of only 0.47 eV, so the permittivity is a rough one, from a coarse k-mesh that avoids the points of high symmetry.", "Aligned by the mean electrostatic potential, HSE06's valence-band top lies 0.89 eV below r²SCAN's, and its conduction-band bottom 0.22 eV above r²SCAN's, whose gap is 0.47 eV with the supercell's settings. Unless it is said below, a deep level stays put while those edges move, so its depth changes by that edge's shift.", "The level (+1/0) is shallow: no deeper state of its electron was found by a search that began in PBEsol, and a hydrogen-like model with a calculated band mass of 0.35 free-electron masses binds it by roughly 0.01 eV.", "At a charge of +1, it has 1 Fe at 1.46 Å.", "The remaining notes are on the crystal's structure and ground state.", "Another structure of this formula, a measured one (COD 9017436) in space group Pnnm, lies 31 meV per atom below the crystal.", "In r²SCAN, a gap as narrow as this crystal's is often half the real one, or less."]}, "run_times": {"this_property": ["Our DFT code, r²SCAN single point (12 atoms, 54 k-points): 8 s on 4 vCPUs (Intel Xeon).", "Our DFT code, HSE06 single point with band energies (12 atoms, 5×5×5 k-mesh, bands at 1 k-point): 2.2 min on 16 vCPUs (Intel Xeon).", "Our DFT code, r²SCAN single point with band energies (12 atoms, 5×5×5 k-mesh, bands at 4 k-points): 4 s on 4 vCPUs (AMD EPYC).", "Our DFT code, r²SCAN DFPT permittivity and Born charges with their ground state (12 atoms, 54 k-points): 4.0 min on 4 vCPUs (AMD EPYC).", "Our DFT code, r²SCAN DFPT Γ-point phonons with their ground state (12 atoms, 54 k-points): 12 min on 16 vCPUs (Intel Xeon).", "pydefect, finite-size charge corrections, 9 runs: 2 to 3 s each on 4 vCPUs (AMD EPYC), summing to 20 s.", "Its runs, timed or not, include those on the perfect crystal, and any on an element, but not those behind its hull of competing phases."]}}